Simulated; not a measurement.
{"formula": "FePd6Al", "space_group": "Cmmm", "property": "magnetic moments under pressure", "method": {"name": "r²SCAN, from cells of slightly less and more volume with the shape and atoms relaxed, at 0 K", "program": "dft", "known_error": "In our tests of r²SCAN on three strongly magnetic metals, the net moment's fall with pressure was within 12% of the measured one in two of them, but three times too small in YFe₂, and in 29 crystals whose d ln m/d ln V was 1 or more, another meta-GGA found no magnetic order in half, and typically differed by a factor of two in the rest."}, "notes": ["The remaining notes are on the crystal's structure and ground state.", "r²SCAN puts the magnetic metals Cr, Fe and Co too low in energy beside many of their compounds, so one that has been made can seem unstable, most of all where that element is among its competing phases.", "r²SCAN can give a metal moments that are too large, or that the real one lacks, and can choose the wrong order."], "values": {"log_moment_slope_with_log_volume": 0.04, "hydrostatic_bulk_modulus_GPa": 175}, "structure": {"cell": {"a": 7.46, "b": 7.769, "c": 4.009}, "sites": [["Fe", "2a", 0, 0, 0], ["Pd", "4e", 0.25, 0.25, 0], ["Pd", "4h", 0.2943, 0, 0.5], ["Pd", "4j", 0, 0.208, 0.5], ["Al", "2b", 0.5, 0, 0]], "relaxed_in": "r²SCAN", "starting_structure": "a calculated one from the Alexandria database"}, "ground_state": {"method": "r²SCAN", "program": "dft", "energy_above_hull_meV_per_atom": 25, "magnetic_order": "ferromagnetic"}, "notes_on_the_results": {"notes": ["With 2% less and more volume (steps of 0.02 in ln V), and the shape and atoms relaxed, in the same magnetic order, the pressure changes by +3.68 and −3.30 GPa, which is a bulk modulus of 175 GPa. Each 1% of volume changes a by 0.32%, b by 0.28% and c by 0.40%.", "The integral of the spin density's size, which is 0.61 μB per atom, changes by −0.09% when squeezed and by +0.05% when stretched, so d ln m/d ln V is 0.04. The net moment changes by −0.008 and +0.006 μB per formula unit."]}, "run_times": {"this_property": ["r²SCAN relaxation in a fixed cell, 8 runs (8 atoms, 800 k-points, spin-polarised): from 22 s (3 steps) to 33 s (4 steps) on 16 vCPUs (AMD EPYC), summing to 3.5 min."]}}